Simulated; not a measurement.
{"formula": "V3PN", "space_group": "Cmcm", "property": "vacancy", "of": {"defect": "N vacancy", "charge": 0}, "method": {"name": "r²SCAN supercell, relaxed in a fixed cell", "program": "dft", "known_error": "In 25 pure metals the vacancy's energy was 0.3 eV from the measured one on average and up to 1.1 eV off; no alloy or metallic compound was checked, and of magnetic compounds only two oxides, whose O vacancies were 0.3 and 0.9 eV too high."}, "notes": ["It is in a supercell of 60 atoms that repeats every 9.3 Å.", "In the compound the chemical potential of N is at most its element's, and wherever it is lower, the vacancy costs less by as much."], "caution": "Some of these results are doubtful; see the notes after them.", "values": {"formation_energy_with_its_atom_put_in_its_element_eV": 2.02, "the_same_with_no_atom_moved_eV": 2.81, "element_as": "N₂ molecules", "change_of_net_moment_muB": null}, "structure": {"cell": {"a": 3.1, "b": 9.652, "c": 7.338}, "sites": [["V", "4c", 0, 0.0661, 0.25], ["V", "8f", 0, 0.3654, 0.0508], ["P", "4c", 0, 0.748, 0.25], ["N", "4a", 0, 0, 0]], "relaxed_in": "r²SCAN", "starting_structure": "a calculated one from the Materials Project"}, "ground_state": {"method": "r²SCAN", "program": "dft", "energy_above_hull_meV_per_atom": 17, "magnetic_order": "none"}, "notes_on_the_results": {"notes": ["Relaxing moves the nearest atoms: 6 V by between 0.24 Å inwards and 0.08 Å outwards. The distances that shorten by 0.4 Å or more, to under 3.6 Å, are 2 P–V from 3.07 to 2.65 Å and 1 V–V from 3.88 to 3.39 Å.", "A learned potential (PET-OMat) gave DFT its first guess, and found no other low minimum by pushing the atoms around this vacancy. From the undistorted crystal, DFT reached the same energy.", "It came out with a moment of 1.1 μB, which isn't settled, since r²SCAN gives false moments to some non-magnetic metals."]}, "run_times": {"this_property": ["The learned potential PET-OMat, relaxations of a supercell with a vacancy (59 atoms, 1 defect position): 21 s on 16 vCPUs (Intel Xeon).", "r²SCAN relaxation in a fixed cell, 5 runs (3×3×3 k-mesh): from 31 s (60 atoms, 6 steps) to 55 s (59 atoms, spin-polarised, 3 steps) on 16 vCPUs (AMD EPYC), summing to 3.5 min.", "r²SCAN single point, 8 runs: from 34 s (10 atoms, 1,440 k-points) to 4.1 min (59 atoms, 240 k-points, spin-polarised) on 16 vCPUs, summing to 11 min.", "r²SCAN single point (10 atoms, 162 k-points): 9 s on 4 vCPUs (AMD EPYC).", "Together these used 3.9 vCPU-hours.", "Its runs, timed or not, include those on the perfect crystal, but not any shared ones behind its element's energy."]}}